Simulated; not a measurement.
{"formula": "EuCu6P2", "space_group": "P4/mmm", "property": "orbital make-up of the electronic states", "method": {"name": "r²SCAN, with Löwdin's projections of the states", "program": "our DFT code", "known_error": "In our tests on 61 crystals, our DFT code and VASP agreed within 0.05 eV on a centre and 1 point on a share nine times in ten, but another choice of orbitals often changes a share by 10 to 60% of itself, and typically moves a centre by 0.1 eV, or by 0.3 for an early metal's d and 0.7 for a metal's p."}, "notes": ["Our DFT code projects the states on free atoms' orbitals, made orthogonal by Löwdin's method, and our own script averages over energy, so counts and shares are approximate.", "A shell's centre is the mean energy of the middle 80% of its filled states, over all its element's atoms, and its marks are the means around their 10% and 90% points. Its count includes its share of the bonds, so a formally empty shell has one too.", "Energies are from the Fermi level, and states are counted down to −12 eV, or −17 for Eu 5d and P 3p. A shell may have gaps between its marks, so its centre is a mean and needn't be a level. Weight in a distant band can pull a mark far out, and the centre too.", "Densities of states are of both spins, and are converged to about 5%, except beside narrow peaks and in dips. Those at the Fermi level are averaged over about 0.1 eV, so beside a steep edge they take in its tail.", "The rest of the states lies in shells that aren't named, such as most elements' outer s, or in no orbital, as between the atoms. Most metals' empty p shells aren't projected on, so their neighbours' counts and shares take in part of that weight.", "The d shell of Eu is wide enough to take in part of the neighbours' states, so its weight in the filled states and at the Fermi level can be too high.", "These states are calculated without spin–orbit coupling, which would split Eu 4f.", "The remaining notes are on the crystal's structure and ground state.", "r²SCAN puts Eu's filled 4f levels too high, which narrows the gap of a compound of divalent Eu or closes it, and its volume can be 5% too small. It also binds trivalent Eu too weakly, by about 0.6 eV for each Eu atom beyond its usual error, in our test against measurement.", "r²SCAN can choose the wrong magnetic order in a metal."], "structure": {"cell": {"a": 3.918, "c": 8.48}, "sites": [["Eu", "1a", 0, 0, 0], ["Cu", "1b", 0, 0, 0.5], ["Cu", "1d", 0.5, 0.5, 0.5], ["Cu", "4i", 0, 0.5, 0.3154], ["P", "2h", 0.5, 0.5, 0.1767]], "relaxed_in": "r²SCAN", "starting_structure": "a calculated one from the Alexandria database"}, "values": {"filled_shells": {"Eu 5d": {"electrons_per_atom": 1.8, "centre_eV": null, "lower_mark_eV": null, "upper_mark_eV": -0.7}, "Eu 4f": {"electrons_per_atom": 6.8, "centre_eV": -0.54, "lower_mark_eV": -0.8, "upper_mark_eV": -0.3}, "Cu 3d": {"electrons_per_atom": 9.7, "centre_eV": -3.21, "lower_mark_eV": -4.7, "upper_mark_eV": -1.8}, "P 3p": {"electrons_per_atom": 4.0, "centre_eV": -3.96, "lower_mark_eV": -6.4, "upper_mark_eV": -0.8}}, "states_at_the_fermi_level_per_eV_per_atom": 0.36, "mean_states_per_eV_per_atom_in_ranges_from_the_fermi_level": {"−1.5 to 0 eV": 0.94, "−0.3 to 0 eV": 0.44, "0 to 0.3 eV": 0.32, "0 to 1.5 eV": 0.26}, "shares_at_the_fermi_level_percent": {"Eu 4f": 24, "P 3p": 21, "Cu 3d": 19, "Eu 5d": 9, "the rest": 27}, "states_at_the_fermi_level_per_eV_per_atom_of_its_element": {"Eu 5d": 0.29, "Eu 4f": 0.78, "Cu 3d": 0.11, "P 3p": 0.34}}, "ground_state": {"method": "r²SCAN", "program": "our DFT code", "energy_above_hull_meV_per_atom": 28, "magnetic_order": "ferromagnetic"}, "notes_on_the_results": {"notes": ["Part of Eu 5d lies far down, among the s bands, which pull its lower mark down to −11.4 eV, and can pull its centre too, which comes out at −4.18 eV, so neither is given as a value.", "Within 1.5 eV of the Fermi level the density of states, per eV and atom and averaged over about 0.1 eV, is highest (2.66) at −0.55 eV. It stays above half of that from −0.68 to −0.38 eV. Within 1.5 eV of the Fermi level it is lowest (0.20) at the upper end of that range."]}, "run_times": {"this_property": ["Our DFT code, r²SCAN single point with density of states (9 atoms, 405 k-points, 2,312-point k-mesh for the density of states, spin-polarised): 47 s on 16 vCPUs (Intel Xeon)."]}}